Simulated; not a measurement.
{"formula": "FrCrBr3", "space_group": "C2/m", "property": "orbital make-up of the electronic states", "method": {"name": "r²SCAN+U+rVV10 (U = 1 eV on Cr), with Löwdin's projections of the states", "program": "our DFT code", "known_error": "In our tests on eleven compounds of Cr to Ni, VASP's U, which acts on other orbitals than our DFT code's, gave the d states 1 to 9 points more of the valence edge, in one made the lowest empty state another band's, and moved the d states' centre up by up to 0.4 eV and the anion's p down by up to 0.6 in the five where those were compared, while another choice of orbitals often changes a share by 10 to 60% of itself."}, "notes": ["Our DFT code projects the states on free atoms' orbitals, made orthogonal by Löwdin's method, and our own script averages over energy, so counts and shares are approximate.", "A shell's centre is the mean energy of the middle 80% of its filled states, over all its element's atoms, and its marks are the means around their 10% and 90% points. Its count includes its share of the bonds, so a formally empty shell has one too.", "Energies are from the valence-band top, and states are counted down to −17 eV. A shell may have gaps between its marks, so its centre is a mean and needn't be a level. Weight in a distant band can pull a mark far out, and the centre too.", "The U lowers the filled states of the shell that it acts on and raises the empty ones, so these figures depend on its size.", "The shares of the highest filled and the lowest empty state are means over any states that are degenerate with them. Those within 0.3 eV can differ, since a flatter band nearby can outweigh that state.", "The rest of the states lies in shells that aren't named, such as most elements' outer s, or in no orbital, as between the atoms. Most metals' empty p shells aren't projected on, so their neighbours' counts and shares take in part of that weight.", "These states are calculated without spin–orbit coupling, which would split Br 4p.", "The remaining notes are on the crystal's structure and ground state.", "Nearly all the compounds of Fr from which the hull is built are copies of like elements' compounds, so a missing competing phase is likelier than usual.", "In our tests on five chlorides and bromides, the gap in r²SCAN with a U was up to 1.5 eV too narrow.", "r²SCAN+U+rVV10 can choose the wrong magnetic order, or give one to a crystal that really has none."], "caution": "The crystal's structure or ground state is in some doubt; see the notes after the results.", "structure": {"cell": {"a": 13.226, "b": 7.576, "c": 6.45, "beta": 92.34}, "sites": [["Fr", "4i", 0.3324, 0, 0.2473], ["Cr", "2a", 0, 0, 0], ["Cr", "2c", 0, 0, 0.5], ["Br", "4i", 0.1647, 0, 0.7183], ["Br", "8j", 0.0793, 0.2404, 0.236]], "relaxed_in": "r²SCAN+U+rVV10 (U = 1 eV on Cr)", "starting_structure": "a guess, made by putting other elements into another crystal's structure, with its cell estimated from like compounds, by learned potentials and a fit to DFT's volumes"}, "values": {"filled_shells": {"Cr 3d": {"electrons_per_atom": 4.7, "centre_eV": -2.15, "lower_mark_eV": -4.2, "upper_mark_eV": -0.4}, "Br 4p": {"electrons_per_atom": 5.6, "centre_eV": -3.2, "lower_mark_eV": -4.6, "upper_mark_eV": -1.9}}, "shares_within_0.3_eV_of_the_valence_band_top_percent": {"Cr 3d": 62, "Br 4p": 34, "the rest": 4}, "shares_within_0.3_eV_of_the_conduction_band_bottom_percent": {"Cr 3d": 68, "Br 4p": 26, "the rest": 6}, "shares_of_the_highest_filled_state_percent": {"Cr 3d": 59, "Br 4p": 38, "the rest": 3}, "shares_of_the_lowest_empty_state_percent": {"Cr 3d": 70, "Br 4p": 21, "the rest": 9}}, "ground_state": {"method": "r²SCAN+U+rVV10", "program": "our DFT code", "energy_above_hull_meV_per_atom": 0, "magnetic_order": "ferrimagnetic"}, "notes_on_the_results": {"notes": ["The remaining notes are on the crystal's structure and ground state.", "Its opposed Cr moments are equal, as in an antiferromagnet, and it counts as ferrimagnetic only because no symmetry relates their sites.", "The electrons with a U may settle in several states, and this is the lowest that a search found in this cell."]}, "run_times": {"this_property": ["Our DFT code, r²SCAN+U+rVV10 single point with density of states (10 atoms, 4×4×4 k-mesh, 9×9×9 k-mesh for the density of states, spin-polarised): 1.8 min on 16 vCPUs (Intel Xeon)."]}}